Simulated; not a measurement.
{"series": "Core levels of the products of the adsorption of EtSH on bixbyite In₂O₃(111)", "what_changes": "how the surface is ended", "about": "These values are gathered from the members' own records, and the series may have further members that aren't given here. A pair of members is compared in the methods that have both. The methods disagree on it if two put it in opposite orders, each by more than any stated margin, and it's otherwise too close to tell if one is within that margin. Signs are counted likewise. A percentage is null where the mean size is within the margin. Agreement between methods doesn't show that they're right.", "quantities": [{"quantity": "S 2p3/2 binding energy from the clean face's vacuum level, in eV", "methods_and_checks": ["Plane-wave PAW DFT in VASP 6.6.1, as the difference of total energies with and without a core hole, corrected on a surface for the hole's periodic images. Each functional takes the same structure, which r²SCAN+rVV10 in our DFT code relaxed, mostly from a learned potential's proposal. Each element's binding energies are tied to one measured line, so the functionals' agreement on their size shows little, and it's their changes between members that test them. The runs have a frozen core, and on our test molecules r²SCAN's 2p shifts of Al, Si, P and S were on average 6 to 7% larger than all-electron PySCF's, by up to 0.6 eV, and some metals' were off by as large a share or more. A small shift whose initial- and final-state parts nearly cancel can be off by a larger one. A member with unlike atoms of an element gives the sort that its note names. Unless the quantity names an element, that atom can be of another element from one member to the next, as the one that binds comes first. Outside metals each face has its own zero, its vacuum level, so a change of binding energy between faces includes that of their potentials, and spectra wouldn't show it as it stands. Members can differ in their site and coverage, and their own records have the known errors."], "members": [{"member": "bare bixbyite In₂O₃(111)", "note": "2p3/2 of S in C2H5S, bonded to C, and to 2 In of the surface; its sort is unchecked against measurements", "r²SCAN": 167.03, "HSE06": 167.04, "PBEsol": 167.17}, {"member": "hydroxylated bixbyite In₂O₃(111), with 3.4 bridging OH per nm²", "note": "2p3/2 of S in C2H5S, bonded to C, and to In of the surface; its sort is unchecked against measurements", "r²SCAN": 165.88, "HSE06": 165.9, "PBEsol": 166.02}], "agreement": {"margin": 0.1, "all methods": {"on_each_member's_sign": {"agree": 2, "disagree": 0}, "on_each_pair's_order": {"agree": 1, "disagree": 0}}, "HSE06 against r²SCAN": {"on_each_member's_sign": {"agree": 2, "disagree": 0}, "on_each_pair's_order": {"agree": 1, "disagree": 0}, "mean_difference": 0.015, "mean_absolute_difference_as_percent_of_the_mean_size": 0.0, "mean_absolute_difference_in_changes_between_members_as_percent_of_their_mean_size": 0.9}, "PBEsol against r²SCAN": {"on_each_member's_sign": {"agree": 2, "disagree": 0}, "on_each_pair's_order": {"agree": 1, "disagree": 0}, "mean_difference": 0.14, "mean_absolute_difference_as_percent_of_the_mean_size": 0.1, "mean_absolute_difference_in_changes_between_members_as_percent_of_their_mean_size": 0.0}}}, {"quantity": "shift from free EtSH's S bonded to H and C, in eV", "methods_and_checks": ["Plane-wave PAW DFT in VASP 6.6.1, as the difference of total energies with and without a core hole, corrected on a surface for the hole's periodic images. Each functional takes the same structure, which r²SCAN+rVV10 in our DFT code relaxed, mostly from a learned potential's proposal. Each element's binding energies are tied to one measured line, so the functionals' agreement on their size shows little, and it's their changes between members that test them. The runs have a frozen core, and on our test molecules r²SCAN's 2p shifts of Al, Si, P and S were on average 6 to 7% larger than all-electron PySCF's, by up to 0.6 eV, and some metals' were off by as large a share or more. A small shift whose initial- and final-state parts nearly cancel can be off by a larger one. A member with unlike atoms of an element gives the sort that its note names. Unless the quantity names an element, that atom can be of another element from one member to the next, as the one that binds comes first. Outside metals each face has its own zero, its vacuum level, so a change of binding energy between faces includes that of their potentials, and spectra wouldn't show it as it stands. Members can differ in their site and coverage, and their own records have the known errors."], "members": [{"member": "bare bixbyite In₂O₃(111)", "note": "2p3/2 of S in C2H5S, bonded to C, and to 2 In of the surface; counted from free EtSH's S bonded to H and C; its sort is unchecked against measurements", "r²SCAN": -2.14, "HSE06": -2.15, "PBEsol": -2.05}, {"member": "hydroxylated bixbyite In₂O₃(111), with 3.4 bridging OH per nm²", "note": "2p3/2 of S in C2H5S, bonded to C, and to In of the surface; counted from free EtSH's S bonded to H and C; its sort is unchecked against measurements", "r²SCAN": -3.29, "HSE06": -3.3, "PBEsol": -3.19}], "agreement": {"margin": 0.1, "all methods": {"on_each_member's_sign": {"agree": 2, "disagree": 0}, "on_each_pair's_order": {"agree": 1, "disagree": 0}}, "HSE06 against r²SCAN": {"on_each_member's_sign": {"agree": 2, "disagree": 0}, "on_each_pair's_order": {"agree": 1, "disagree": 0}, "mean_difference": -0.01, "mean_absolute_difference_as_percent_of_the_mean_size": 0.4, "mean_absolute_difference_in_changes_between_members_as_percent_of_their_mean_size": 0.0}, "PBEsol against r²SCAN": {"on_each_member's_sign": {"agree": 2, "disagree": 0}, "on_each_pair's_order": {"agree": 1, "disagree": 0}, "mean_difference": 0.095, "mean_absolute_difference_as_percent_of_the_mean_size": 3.5, "mean_absolute_difference_in_changes_between_members_as_percent_of_their_mean_size": 0.9}}}, {"quantity": "C 1s binding energy from the clean face's vacuum level, in eV", "methods_and_checks": ["Plane-wave PAW DFT in VASP 6.6.1, as the difference of total energies with and without a core hole, corrected on a surface for the hole's periodic images. Each functional takes the same structure, which r²SCAN+rVV10 in our DFT code relaxed, mostly from a learned potential's proposal. Each element's binding energies are tied to one measured line, so the functionals' agreement on their size shows little, and it's their changes between members that test them. The runs have a frozen core, and on our test molecules r²SCAN's 2p shifts of Al, Si, P and S were on average 6 to 7% larger than all-electron PySCF's, by up to 0.6 eV, and some metals' were off by as large a share or more. A small shift whose initial- and final-state parts nearly cancel can be off by a larger one. A member with unlike atoms of an element gives the sort that its note names. Unless the quantity names an element, that atom can be of another element from one member to the next, as the one that binds comes first. Outside metals each face has its own zero, its vacuum level, so a change of binding energy between faces includes that of their potentials, and spectra wouldn't show it as it stands. Members can differ in their site and coverage, and their own records have the known errors."], "members": [{"member": "bare bixbyite In₂O₃(111)", "note": "1s of C in C2H5S, bonded to 2 H, C and S; its sort is unchecked against measurements", "r²SCAN": 290.51, "HSE06": 290.52, "PBEsol": 290.51}, {"member": "hydroxylated bixbyite In₂O₃(111), with 3.4 bridging OH per nm²", "note": "1s of C in C2H5S, bonded to 2 H, C and S; its sort is unchecked against measurements", "r²SCAN": 289.55, "HSE06": 289.57, "PBEsol": 289.54}], "agreement": {"margin": 0.1, "all methods": {"on_each_member's_sign": {"agree": 2, "disagree": 0}, "on_each_pair's_order": {"agree": 1, "disagree": 0}}, "HSE06 against r²SCAN": {"on_each_member's_sign": {"agree": 2, "disagree": 0}, "on_each_pair's_order": {"agree": 1, "disagree": 0}, "mean_difference": 0.015, "mean_absolute_difference_as_percent_of_the_mean_size": 0.0, "mean_absolute_difference_in_changes_between_members_as_percent_of_their_mean_size": 1.0}, "PBEsol against r²SCAN": {"on_each_member's_sign": {"agree": 2, "disagree": 0}, "on_each_pair's_order": {"agree": 1, "disagree": 0}, "mean_difference": -0.005, "mean_absolute_difference_as_percent_of_the_mean_size": 0.0, "mean_absolute_difference_in_changes_between_members_as_percent_of_their_mean_size": 1.0}}}, {"quantity": "shift from free EtSH's C bonded to 2 H, C and S, in eV", "methods_and_checks": ["Plane-wave PAW DFT in VASP 6.6.1, as the difference of total energies with and without a core hole, corrected on a surface for the hole's periodic images. Each functional takes the same structure, which r²SCAN+rVV10 in our DFT code relaxed, mostly from a learned potential's proposal. Each element's binding energies are tied to one measured line, so the functionals' agreement on their size shows little, and it's their changes between members that test them. The runs have a frozen core, and on our test molecules r²SCAN's 2p shifts of Al, Si, P and S were on average 6 to 7% larger than all-electron PySCF's, by up to 0.6 eV, and some metals' were off by as large a share or more. A small shift whose initial- and final-state parts nearly cancel can be off by a larger one. A member with unlike atoms of an element gives the sort that its note names. Unless the quantity names an element, that atom can be of another element from one member to the next, as the one that binds comes first. Outside metals each face has its own zero, its vacuum level, so a change of binding energy between faces includes that of their potentials, and spectra wouldn't show it as it stands. Members can differ in their site and coverage, and their own records have the known errors."], "members": [{"member": "bare bixbyite In₂O₃(111)", "note": "1s of C in C2H5S, bonded to 2 H, C and S; counted from free EtSH's C bonded to 2 H, C and S; its sort is unchecked against measurements", "r²SCAN": -1.03, "HSE06": -1.04, "PBEsol": -1.07}, {"member": "hydroxylated bixbyite In₂O₃(111), with 3.4 bridging OH per nm²", "note": "1s of C in C2H5S, bonded to 2 H, C and S; counted from free EtSH's C bonded to 2 H, C and S; its sort is unchecked against measurements", "r²SCAN": -1.98, "HSE06": -1.98, "PBEsol": -2.04}], "agreement": {"margin": 0.1, "all methods": {"on_each_member's_sign": {"agree": 2, "disagree": 0}, "on_each_pair's_order": {"agree": 1, "disagree": 0}}, "HSE06 against r²SCAN": {"on_each_member's_sign": {"agree": 2, "disagree": 0}, "on_each_pair's_order": {"agree": 1, "disagree": 0}, "mean_difference": -0.005, "mean_absolute_difference_as_percent_of_the_mean_size": 0.3, "mean_absolute_difference_in_changes_between_members_as_percent_of_their_mean_size": 1.1}, "PBEsol against r²SCAN": {"on_each_member's_sign": {"agree": 2, "disagree": 0}, "on_each_pair's_order": {"agree": 1, "disagree": 0}, "mean_difference": -0.05, "mean_absolute_difference_as_percent_of_the_mean_size": 3.3, "mean_absolute_difference_in_changes_between_members_as_percent_of_their_mean_size": 2.1}}}, {"quantity": "shift from free EtSH's C bonded to 3 H and C, in eV", "methods_and_checks": ["Plane-wave PAW DFT in VASP 6.6.1, as the difference of total energies with and without a core hole, corrected on a surface for the hole's periodic images. Each functional takes the same structure, which r²SCAN+rVV10 in our DFT code relaxed, mostly from a learned potential's proposal. Each element's binding energies are tied to one measured line, so the functionals' agreement on their size shows little, and it's their changes between members that test them. The runs have a frozen core, and on our test molecules r²SCAN's 2p shifts of Al, Si, P and S were on average 6 to 7% larger than all-electron PySCF's, by up to 0.6 eV, and some metals' were off by as large a share or more. A small shift whose initial- and final-state parts nearly cancel can be off by a larger one. A member with unlike atoms of an element gives the sort that its note names. Unless the quantity names an element, that atom can be of another element from one member to the next, as the one that binds comes first. Outside metals each face has its own zero, its vacuum level, so a change of binding energy between faces includes that of their potentials, and spectra wouldn't show it as it stands. Members can differ in their site and coverage, and their own records have the known errors."], "members": [{"member": "bare bixbyite In₂O₃(111)", "note": "1s of C in C2H5S, bonded to 3 H and C; counted from free EtSH's C bonded to 3 H and C; its sort is unchecked against measurements", "r²SCAN": -0.8, "HSE06": -0.81, "PBEsol": -0.82}, {"member": "hydroxylated bixbyite In₂O₃(111), with 3.4 bridging OH per nm²", "note": "1s of C in C2H5S, bonded to 3 H and C; counted from free EtSH's C bonded to 3 H and C; its sort is unchecked against measurements", "r²SCAN": -1.55, "HSE06": -1.55, "PBEsol": -1.56}], "agreement": {"margin": 0.1, "all methods": {"on_each_member's_sign": {"agree": 2, "disagree": 0}, "on_each_pair's_order": {"agree": 1, "disagree": 0}}, "HSE06 against r²SCAN": {"on_each_member's_sign": {"agree": 2, "disagree": 0}, "on_each_pair's_order": {"agree": 1, "disagree": 0}, "mean_difference": -0.005, "mean_absolute_difference_as_percent_of_the_mean_size": 0.4, "mean_absolute_difference_in_changes_between_members_as_percent_of_their_mean_size": 1.3}, "PBEsol against r²SCAN": {"on_each_member's_sign": {"agree": 2, "disagree": 0}, "on_each_pair's_order": {"agree": 1, "disagree": 0}, "mean_difference": -0.015, "mean_absolute_difference_as_percent_of_the_mean_size": 1.3, "mean_absolute_difference_in_changes_between_members_as_percent_of_their_mean_size": 1.3}}}, {"quantity": "shift from the substrate's own line, of a surface atom that the species has changed, in eV", "methods_and_checks": ["Plane-wave PAW DFT in VASP 6.6.1, as the difference of total energies with and without a core hole, corrected on a surface for the hole's periodic images. Each functional takes the same structure, which r²SCAN+rVV10 in our DFT code relaxed, mostly from a learned potential's proposal. Each element's binding energies are tied to one measured line, so the functionals' agreement on their size shows little, and it's their changes between members that test them. The runs have a frozen core, and on our test molecules r²SCAN's 2p shifts of Al, Si, P and S were on average 6 to 7% larger than all-electron PySCF's, by up to 0.6 eV, and some metals' were off by as large a share or more. A small shift whose initial- and final-state parts nearly cancel can be off by a larger one. A member with unlike atoms of an element gives the sort that its note names. Unless the quantity names an element, that atom can be of another element from one member to the next, as the one that binds comes first. Outside metals each face has its own zero, its vacuum level, so a change of binding energy between faces includes that of their potentials, and spectra wouldn't show it as it stands. Members can differ in their site and coverage, and their own records have the known errors."], "members": [{"member": "bare bixbyite In₂O₃(111)", "note": "3d5/2 of surface In bonded to 5 O, and to S of the species; its sort is unchecked against measurements", "r²SCAN": 0.04, "HSE06": 0.02, "PBEsol": 0.05}, {"member": "hydroxylated bixbyite In₂O₃(111), with 3.4 bridging OH per nm²", "note": "3d5/2 of surface In bonded to 5 O, and to S of the species; its sort is unchecked against measurements", "r²SCAN": 0.4, "HSE06": 0.39, "PBEsol": 0.36}], "agreement": {"margin": 0.1, "all methods": {"on_each_member's_sign": {"agree": 1, "disagree": 0, "too_close_to_tell": 1}, "on_each_pair's_order": {"agree": 1, "disagree": 0}}, "HSE06 against r²SCAN": {"on_each_member's_sign": {"agree": 1, "disagree": 0, "too_close_to_tell": 1}, "on_each_pair's_order": {"agree": 1, "disagree": 0}, "mean_difference": -0.015, "mean_absolute_difference_as_percent_of_the_mean_size": 6.8, "mean_absolute_difference_in_changes_between_members_as_percent_of_their_mean_size": 2.8}, "PBEsol against r²SCAN": {"on_each_member's_sign": {"agree": 1, "disagree": 0, "too_close_to_tell": 1}, "on_each_pair's_order": {"agree": 1, "disagree": 0}, "mean_difference": -0.015, "mean_absolute_difference_as_percent_of_the_mean_size": 11.4, "mean_absolute_difference_in_changes_between_members_as_percent_of_their_mean_size": 13.9}}}]}